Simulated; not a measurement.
{"formula": "Ag6SiO4(SeO4)", "space_group": "I4_1/amd", "property": "Seebeck coefficient against doping and temperature", "of": {"carriers": "holes"}, "method": {"name": "Boltzmann equation at a constant relaxation time, on HSE06's bands with spin–orbit coupling, as our own script fitted them to its levels and r²SCAN's", "program": "The DFT code and BoltzTraP2 26.3.1", "known_error": "In our tests on five undoped semimetals at 300 K, it had the wrong sign in two, and missed the measured coefficients by 8 to 79 μV/K, while it gave another, Fe₂VAl, a false gap of about 1 eV. In later tests with the DFT code on ScAs and WSi₂, whose bands overlap by over 1 eV, it had the right signs, and missed their small coefficients by up to 7 μV/K. In our tests on 16 doped crystals with gaps under 1 eV in r²SCAN, it missed 66 measured coefficients by 20 μV/K in the median, and nine in ten by under 70."}, "notes": ["BoltzTraP2 interpolated the bands from 40 k-points that symmetry leaves distinct, and misses further points near the edges by about 2 meV.", "Each mass is that of one parabolic band with as many holes and the same conductivity or Seebeck coefficient. Those are of the holes alone, and count the undoped crystal's own among them.", "The values without an axis are for grains of all orientations side by side.", "While one sign of carrier conducts, the coefficient depends on how the relaxation time changes with energy, and not on its length. The second set of values has scattering in proportion to the density of states, which in doped crystals missed measurements by more, nearly always falling short, and sometimes had the wrong sign.", "The highest power factor is sought among the dopings of 10¹⁷ to 10²¹ per cm³ that give the coefficient the carriers' own sign, and leave the Fermi level within 0.5 eV of the gap.", "Doping only moves the Fermi level in the static crystal's bands, which is crude at 10²¹ per cm³. Phonon drag and polarons are left out, and whether the crystal can be so doped or so heated isn't calculated.", "The remaining notes are on the crystal's structure and ground state.", "r²SCAN puts Cu's and Ag's filled d levels too high, so such a compound's gap is typically 0.8 to 1.5 eV too narrow, and can close."], "caution": "Some of these results are doubtful; see the notes after them.", "structure": {"origin_choice": 2, "cell": {"a": 7.024, "c": 18.122}, "sites": [["Ag", "8e", 0, 0.25, 0.111], ["Ag", "16f", 0.2022, 0, 0], ["Si", "4a", 0, 0.75, 0.125], ["Se", "4b", 0, 0.25, 0.375], ["O", "16h", 0, 0.057, 0.4268], ["O", "16h", 0, 0.0577, 0.8231]], "relaxed_in": "r²SCAN", "starting_structure": "a guess, made by putting other elements into another crystal's structure, and relaxing or resizing it with learned potentials"}, "values": {"net_doping_per_cm3": [1e+18, 1e+19, 1e+20, 1e+21], "seebeck_coefficient_microvolt_per_K": {"300 K": [519, 323, 143, 25], "600 K": [604, 409, 217, 51], "900 K": [94, 440, 260, 81]}, "seebeck_coefficient_with_scattering_by_density_of_states_microvolt_per_K": {"300 K": [466, 271, 99, -14], "600 K": [544, 354, 164, -1], "900 K": [-253, 356, 207, 25]}, "seebeck_coefficient_by_axis_microvolt_per_K": {"a": {"300 K": [520, 323, 143, 28], "600 K": [603, 407, 215, 49], "900 K": [134, 438, 256, 74]}, "c": {"300 K": [518, 322, 144, 18], "600 K": [608, 414, 222, 56], "900 K": [17, 444, 270, 96]}}, "conductivity_over_relaxation_time_1e18_per_ohm_m_s": {"300 K": [0.022, 0.22, 2.1, 14], "600 K": [0.019, 0.19, 1.8, 12], "900 K": [0.034, 0.15, 1.5, 9.7]}, "conductivity_over_relaxation_time_by_axis_1e18_per_ohm_m_s": {"a": {"300 K": [0.023, 0.23, 2.2, 15], "600 K": [0.02, 0.2, 1.9, 12], "900 K": [0.034, 0.16, 1.5, 9.7]}, "c": {"300 K": [0.019, 0.19, 1.8, 14], "600 K": [0.017, 0.17, 1.7, 11], "900 K": [0.036, 0.14, 1.4, 9.5]}}, "undoped_seebeck_coefficient_microvolt_per_K": {"600 K": -313, "900 K": -271}, "undoped_seebeck_coefficient_with_scattering_by_density_of_states_microvolt_per_K": {"600 K": -593, "900 K": -438}, "undoped_seebeck_coefficient_by_axis_microvolt_per_K": {"a": {"600 K": -258, "900 K": -236}, "c": {"600 K": -408, "900 K": -329}}, "undoped_conductivity_over_relaxation_time_1e18_per_ohm_m_s": {"600 K": 0.0016, "900 K": 0.039}, "undoped_conductivity_over_relaxation_time_by_axis_1e18_per_ohm_m_s": {"a": {"600 K": 0.0015, "900 K": 0.037}, "c": {"600 K": 0.0017, "900 K": 0.043}}, "undoped_carriers_of_each_sign_per_cm3": {"600 K": 2.4e+16, "900 K": 6.5e+17}, "fermi_level_below_the_valence_band_top_eV": {"300 K": [-0.09, -0.03, 0.05, 0.25], "600 K": [-0.24, -0.12, 0.01, 0.22], "900 K": [-0.4, -0.24, -0.05, 0.19]}, "conductivity_mass_in_electron_masses": {"300 K": [1.3, 1.3, 1.3, 2.0], "600 K": [1.5, 1.5, 1.5, 2.3], "900 K": [1.8, 1.9, 1.9, 2.9]}, "seebeck_mass_in_electron_masses": {"300 K": [1.2, 1.2, 1.2, 0.82], "600 K": [1.2, 1.2, 1.2, 0.87], "900 K": [1.2, 1.2, 1.1, 0.94]}, "highest_power_factor_over_relaxation_time_1e10_W_per_m_K2_s": {"300 K": 4.3, "600 K": 9.4, "900 K": 12}, "doping_at_that_power_factor_per_cm3": {"300 K": 1e+20, "600 K": 2e+20, "900 K": 3e+20}, "seebeck_coefficient_at_that_power_factor_microvolt_per_K": {"300 K": 138, "600 K": 164, "900 K": 182}, "gap_of_these_bands_eV": 0.81}, "ground_state": {"method": "r²SCAN", "program": "dft", "energy_above_hull_meV_per_atom": 0, "magnetic_order": "none"}, "notes_on_the_results": {"notes": ["The bands are r²SCAN's, corrected by a fit to HSE06's own levels at 33 k-points. Near the edges the fit misses a point that is left out of it by about 2 meV, on average.", "The bands have a gap of 0.81 eV, against next to no gap or overlap in r²SCAN with spin–orbit coupling. HSE06 was made self-consistent on a thin k-mesh, which can widen a narrow gap by about 0.05 eV.", "Within 0.3 eV of their top, the valence bands have maxima at Γ (one valley).", "If the real crystal has a gap, even HSE06 may leave it too narrow or closed, since the structure was relaxed without one, which can move the bonds that set it.", "The undoped crystal's own electrons and holes change the coefficient by 10 μV/K or more up to 10¹⁹ per cm³ at 900 K, and the second set's often at heavier doping and lower temperature too. Those values hang on the gap, and on giving electrons and holes the same relaxation time.", "The undoped values hang on the gap, and the coefficient above all on the assumption that electrons and holes have the same relaxation time. At 600 K they hold only for a perfect crystal, since a real one's defects can outnumber so few carriers. At 300 K the gap is too wide for the sums to give them."]}, "run_times": {"this_property": ["r²SCAN+SOC single point with band energies, 4 runs (32 atoms, 147 k-points): from 45 s (bands at 43 k-points) to 78 s (bands at 18 k-points) on 16 vCPUs, summing to 4.0 min.", "Gaussian-process model of a hybrid's correction to the bands, 3 runs: 1 s each on 4 vCPUs (AMD EPYC), summing to 3 s.", "HSE06+SOC single point with band energies, 5 runs (32 atoms, 9 k-points, bands at 6 k-points, light settings): 2.5 to 4.8 min each on 32 vCPUs (Intel Xeon), summing to 16 min.", "BoltzTraP2, band interpolation and Boltzmann transport (32 atoms, 8 bands, 40 irreducible k-points): 4 s on 4 vCPUs (AMD EPYC).", "BoltzTraP2, band interpolation and search for valleys (32 atoms, 8 bands, 40 irreducible k-points): 3 s on 4 vCPUs (AMD EPYC).", "Together these used 9.6 vCPU-hours."]}}